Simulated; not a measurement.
{"subject": "a clean grain boundary", "material": "TiO2 (rutile)", "boundary": "(112)[1-10] symmetric tilt boundary", "method": "Plane-wave PAW DFT in our DFT code, at 0 K, without vibrations or spin–orbit coupling. The cell is a periodic bicrystal of 132 atoms, with two equivalent boundaries about 15 Å apart. r²SCAN relaxed its atoms (to 0.01 eV/Å, from a shaken start in place of the program's test for saddles) and its third vector, with the other two held at r²SCAN's bulk lattice. The boundary's energy is the bicrystal's excess over the perfect crystal, on the same k-points in the plane. The work of separation is the energy to part one boundary into two faces in the same repeat, so it has no plastic work and no larger reconstruction. The faces are as the cut leaves them, and may keep part of the boundary. They may also be rough, or rebuild within that repeat as they relax. r²SCAN relaxed the faces on a coarser mesh, and their energy is on the bicrystal's. The values in HSE06 and PBEsol are single points on r²SCAN's structures, scaled evenly to each method's own bulk volume. The bicrystal's mesh has 12 k-points (8 in HSE06), a Gaussian smearing of 0.01 eV is extrapolated to none, and the smooth cutoff's middle is 540 eV in r²SCAN, 510 eV in HSE06 and 510 eV in PBEsol. The search for lower electronic states was on for these energies.", "search": "Potentials only proposed the structures. 1,540 trials, many with annealing, varied the grains' slide and the boundary's number of atoms, in one coincidence cell alone, at the crystal's own composition. Most ran on the learned potential NEP89, and the learned potential PET-MAD ranked the best. The first two searches, which were independent, ended on the same energy. No other form came close on the potential, and r²SCAN relaxed this one. The cut is the weaker in r²SCAN of the two weakest that the potential found in 293 trials. It tried flat and wavy cuts, and others from annealing which side each atom goes to, on a fitted count of broken bonds.", "lab_check": "Too few measurements could be compared to pass or fail our energies of oxides' boundaries. The mean error of r²SCAN was 0.83 J/m² for 2 loosely measured polycrystals, MgO and Al₂O₃ (45% of their size). Two or three ordered boundaries stood for each.", "our_tests": "These are of samples from all our crystals. Of 62 boundaries searched again, about three times as long and from other seeds, 4 fell by 3 to 5% in energy and no other by over 1%. In 30, grains 1.7 times as thick changed the energy by 1.3% on average (at most 6.5%), and the excess volume by 0.03 Å (10% of its mean). Relaxing 13 again, with no symmetry and the program's own tolerances and test for saddles, left 12 within 0.5%, while one grain of the other transformed. On six, VASP's r²SCAN was within 3% of our DFT code's in the work of separation, and in the energy within 4%, or 0.003 J/m² for a twin of 0.02.", "doubts": ["Its work of separation is an upper bound, as a larger repeat or a further search may find a weaker cut.", "Some of these results are doubtful; see the notes after them."], "geometry": {"relation": "The upper grain is the lower one turned by 180° about the boundary's normal.", "disorientation_deg": 49, "lower_grain's_directions": {"x": "[1-10]", "y": "[11-1]"}, "r²SCAN_lattice_constants_A": [4.596, 4.596, 2.953], "in_series": ["symmetric tilt about [1-10], at 49° (the tilt angle, which is 0° on (001))", "twins by 180° about the boundary's normal"]}, "boundary_energy_J_m2": {"r²SCAN": 0.816, "HSE06": 0.812, "PBEsol": 0.702}, "work_of_separation_J_m2": {"r²SCAN": 2.24, "HSE06": 1.88, "PBEsol": 2.08}, "agreement": "The methods agree on the sign of the boundary's energy, and span 14% of r²SCAN's value. The methods agree on the sign of the work of separation, and span 16% of r²SCAN's value.", "r²SCAN_plain_faces": {"about": "r²SCAN relaxed the perfect crystal's slab, 14 Å thick or more and in its smallest repeat, at the flat cut on this plane that the potential found weakest. Where the grains' planes differ, it's the mean of their two slabs. Those faces may be polar, and then lie far above the reconstructed ones that a real crystal would have. The work to those faces is the work of that cleaving less the boundary's energy.", "work_of_cleaving_the_perfect_crystal_J_m2": 2.92, "work_of_separation_to_those_faces_J_m2": 2.1}, "r²SCAN_form": {"about": "A bond joins unlike atoms within 2.48 Å, so any between like atoms go uncounted. An atom is disturbed if its nearest shells, of twelve or more atoms, lie, as a root mean square, over a tenth of the shortest bond from their places in either grain. A hole's radius is the distance from its middle to the nearest nucleus. Counts are for one boundary.", "excess_volume_A3_per_A2": 0.18, "repeat_in_coincidence_cells": 1, "repeat's_area_A2": 46.4, "the_boundary's_plane_is": "a glide plane", "disturbed_atoms_per_nm2": 49.6, "net_bonds_missing_per_nm2": 4.3, "bonds_cut_in_separation_per_nm2": 21.5, "shortest_distances_A": {"bicrystal": {"O–O": 2.29, "O–Ti": 1.8, "Ti–Ti": 2.81}, "bulk": {"O–O": 2.54, "O–Ti": 1.95, "Ti–Ti": 2.95}}, "roomiest_hole's_radius_A": {"bicrystal": 2.02, "bulk": 1.82}}, "r²SCAN_sites": {"about": "The 12 most disturbed of the boundary's unlike sites, and then the bulk's.", "columns": ["element", "height_over_the_boundary_A", "in_each_repeat", "bonds", "shortest_bond_A", "mean_bond_A", "voronoi_volume_A3", "bader_charge_e"], "rows": [["Ti", 0.65, 2, 6, 1.85, 1.97, 8.5, 2.34], ["O", 0.49, 2, 3, 1.88, 1.93, 10.7, -1.09], ["Ti", 0.72, 2, 6, 1.89, 1.96, 8.2, 2.33], ["O", 0.72, 2, 3, 1.93, 1.96, 11.7, -1.18], ["O", 0.73, 2, 3, 1.93, 1.96, 11.7, -1.18], ["O", 0.9, 2, 2, 1.85, 1.88, 13.6, -1.16], ["O", 1.79, 2, 3, 1.85, 1.91, 10.7, -1.13], ["O", 2.0, 2, 3, 1.88, 1.98, 12.3, -1.18], ["O", 2.0, 2, 3, 1.9, 1.98, 12.3, -1.18], ["Ti", 2.07, 2, 6, 1.85, 1.96, 7.8, 2.34], ["Ti", 2.19, 2, 5, 1.82, 1.92, 8.1, 2.34], ["Ti", 3.51, 2, 6, 1.87, 1.95, 7.6, 2.37], ["Ti", "bulk", null, 6, 1.95, 1.96, 7.6, 2.38], ["O", "bulk", null, 3, 1.95, 1.96, 11.8, -1.19]]}, "band_edges_eV": {"about": "The bicrystal's levels are of its sampled k-points alone, which can miss their extremes by tenths of an eV, and a level within about 0.05 eV of an edge can't be told from it. The grains' edges are the perfect crystal's, aligned by the potentials at the atoms in their middles, and where the grains differ, the edge nearer to midgap is taken, and their offset alone narrows the cell's gap. A level beyond its edge, or a gap wider than the crystal's, comes from that sampling or the thin grains, and means only that no level was found in the gap there.", "r²SCAN": {"gap": 2.43, "the_perfect_crystal's_gap": 2.22, "highest_filled_level_over_the_valence_edge": -0.1, "lowest_empty_level_over_the_conduction_edge": 0.11}, "HSE06": {"gap": 3.63, "the_perfect_crystal's_gap": 3.41, "highest_filled_level_over_the_valence_edge": -0.12, "lowest_empty_level_over_the_conduction_edge": 0.12}, "PBEsol": {"gap": 2.06, "the_perfect_crystal's_gap": 1.86, "highest_filled_level_over_the_valence_edge": -0.09, "lowest_empty_level_over_the_conduction_edge": 0.12}}, "r²SCAN_structure": {"about": "The relaxed bicrystal, in Cartesian Å. One boundary lies at z = 15.01, and the other at about -1.", "cell": [[6.5, 0.0, 0.0], [0.0, 7.139, 0.0], [0.006, -1.184, 29.935]], "atoms": ["O 1.62 6.90 0.48", "O 2.87 4.56 0.70", "O 0.39 4.56 0.70", "Ti 4.87 4.59 0.75", "Ti 4.88 1.10 0.89", "O 1.63 2.13 1.27", "O 4.88 2.74 1.64", "Ti 1.63 4.01 2.01", "O 3.62 0.33 2.13", "O 6.14 0.33 2.13", "Ti 1.67 0.49 2.21", "O 4.88 5.06 2.65", "O 1.63 5.72 2.97", "O 2.90 3.31 3.45", "O 0.36 3.31 3.46", "Ti 4.93 6.87 3.52", "Ti 4.93 3.37 3.54", "O 1.63 0.89 4.06", "O 4.89 1.54 4.31", "Ti 1.69 2.77 4.77", "Ti 1.65 6.23 4.80", "O 3.61 6.26 4.83", "O 6.15 6.25 4.83", "O 4.88 3.85 5.36", "O 1.63 4.50 5.65", "Ti 4.93 2.05 6.16", "O 2.90 2.10 6.17", "O 0.35 2.10 6.18", "Ti 4.86 5.67 6.25", "O 1.63 6.82 6.71", "O 4.87 0.32 6.99", "Ti 1.64 1.47 7.45", "O 6.15 5.04 7.52", "O 3.60 5.04 7.53", "Ti 1.57 5.09 7.54", "O 4.87 2.64 8.05", "O 1.62 3.29 8.34", "O 0.35 0.89 8.87", "O 2.89 0.88 8.87", "Ti 4.85 0.91 8.90", "Ti 4.81 4.37 8.93", "O 1.61 5.60 9.39", "O 4.87 6.25 9.64", "Ti 1.57 3.77 10.16", "Ti 1.57 0.27 10.18", "O 6.14 3.83 10.24", "O 3.60 3.83 10.25", "O 4.87 1.42 10.73", "O 1.62 2.08 11.05", "Ti 4.83 6.65 11.48", "O 0.36 -0.33 11.57", "O 2.88 -0.33 11.57", "Ti 4.87 3.13 11.68", "O 1.62 4.40 12.06", "O 4.87 5.01 12.43", "Ti 1.62 6.04 12.81", "Ti 1.63 2.55 12.95", "O 6.11 2.58 13.00", "O 3.63 2.58 13.00", "O 4.88 0.24 13.21", "O 1.62 1.11 14.12", "O 2.89 5.77 14.28", "O 0.36 5.76 14.28", "Ti 4.88 5.70 14.29", "Ti 4.88 1.70 14.36", "O 1.63 3.58 14.51", "O 4.87 0.01 15.50", "Ti 1.63 5.29 15.65", "Ti 1.62 2.13 15.72", "O 3.61 2.20 15.73", "O 6.14 2.20 15.73", "O 4.87 4.68 15.91", "O 1.63 3.82 16.79", "O 0.38 6.16 17.01", "O 2.86 6.17 17.01", "Ti 4.86 6.13 17.07", "Ti 4.86 2.51 17.20", "O 1.62 1.46 17.59", "O 4.87 0.85 17.95", "Ti 1.60 -0.45 18.34", "O 6.13 3.26 18.44", "O 3.61 3.26 18.44", "Ti 1.61 3.10 18.52", "O 4.87 5.67 18.96", "O 1.62 5.00 19.28", "O 0.35 0.28 19.77", "O 2.89 0.28 19.77", "Ti 4.79 0.23 19.82", "Ti 4.88 3.83 19.86", "O 1.62 2.69 20.38", "O 4.87 2.05 20.61", "Ti 1.54 0.84 21.08", "Ti 1.68 4.47 21.13", "O 3.60 4.48 21.14", "O 6.15 4.48 21.15", "O 4.88 -0.27 21.67", "O 1.63 6.23 21.96", "O 0.36 1.48 22.49", "O 2.90 1.48 22.49", "Ti 4.83 1.48 22.50", "Ti 4.97 5.12 22.55", "O 1.63 3.91 23.02", "O 4.88 3.27 23.26", "Ti 1.63 2.13 23.77", "Ti 1.71 5.72 23.82", "O 3.62 5.68 23.86", "O 6.15 5.68 23.87", "O 4.89 0.95 24.35", "O 1.63 0.29 24.67", "Ti 4.90 2.85 25.11", "O 2.89 2.70 25.19", "O 0.37 2.70 25.19", "Ti 4.91 -0.74 25.30", "O 1.64 5.10 25.68", "O 4.89 4.50 26.05", "Ti 1.65 3.44 26.44", "Ti 1.64 -0.17 26.56", "O 3.65 -0.21 26.62", "O 6.12 -0.21 26.63", "O 4.88 2.13 26.84", "O 1.64 1.27 27.72", "O 0.37 3.75 27.90", "O 2.90 3.76 27.90", "Ti 4.89 3.83 27.91", "Ti 4.88 0.67 27.98", "O 1.63 5.95 28.14", "O 4.88 2.38 29.12", "Ti 1.63 4.25 29.27", "Ti 1.63 0.26 29.34", "O 6.15 0.19 29.35", "O 3.62 0.19 29.36", "O 4.89 4.84 29.51"]}, "notes_on_the_results": {"doubts": ["In our r²SCAN runs a stack of (101) twins, which is the α-PbO₂ structure, lies below rutile, so a boundary can gain by growing it."]}, "run_times": ["search for the boundary's low forms, on the learned potential NEP89 (in LAMMPS) and the learned potential PET-MAD, 2 runs: 1,059 to 1,102 s each on 16 vCPUs (AMD EPYC).", "r²SCAN relaxation of the bulk, in our DFT code (6 atoms): 9 s on 16 vCPUs (AMD EPYC).", "r²SCAN relaxation of one form of the boundary, with single points of it and of the perfect crystal, in our DFT code (132 atoms): 149 s on 16 vCPUs (AMD EPYC).", "r²SCAN single points of the bicrystal and the perfect crystal, in our DFT code (132 atoms): 694 s on 16 vCPUs (Intel Xeon).", "search for the weakest cut, on the learned potential PET-MAD (132 atoms): 323 s on 16 vCPUs (Intel Xeon).", "r²SCAN relaxation and single point of the cleaved cell, in our DFT code, 3 runs (66 to 132 atoms): 112 to 869 s each on 16 vCPUs (AMD EPYC, Intel Xeon).", "search for the weakest cut, by annealing on broken bonds and then on the learned potential PET-MAD (132 atoms): 439 s on 16 vCPUs (AMD EPYC).", "r²SCAN relaxation and single point of the cleaved cell, in our DFT code, 2 runs (132 atoms): 33 to 42 s each on one H100.", "HSE06 relaxation of the bulk, in our DFT code (6 atoms): 50 s on 16 vCPUs (AMD EPYC).", "HSE06 single points of the bicrystal and the perfect crystal, in our DFT code (132 atoms): 104 s on one H100.", "HSE06 single point of the cleaved cell, in our DFT code (132 atoms): 96 s on one H100.", "PBEsol relaxation of the bulk, in our DFT code (6 atoms): 7 s on 16 vCPUs (AMD EPYC).", "PBEsol single points of the bicrystal and the perfect crystal, in our DFT code (132 atoms): 187 s on 16 vCPUs (AMD EPYC).", "PBEsol single point of the cleaved cell, in our DFT code (132 atoms): 23 s on one H100.", "search for the perfect crystal's weakest flat cut, on the learned potential PET-MAD (66 atoms): 160 s on 8 vCPUs (AMD EPYC)."]}